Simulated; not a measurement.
{"formula": "RbAcHgSe3", "space_group": "P2_1/m", "property": "orbital make-up of the electronic states", "method": {"name": "r²SCAN+rVV10, with Löwdin's projections of the states", "program": "our DFT code", "known_error": "In our tests on 61 crystals, our DFT code and VASP agreed within 0.05 eV on a centre and 1 point on a share nine times in ten, but another choice of orbitals often changes a share by 10 to 60% of itself, and typically moves a centre by 0.1 eV, or by 0.3 for an early metal's d and 0.7 for a metal's p."}, "notes": ["Our DFT code projects the states on free atoms' orbitals, made orthogonal by Löwdin's method, and our own script averages over energy, so counts and shares are approximate.", "A shell's centre is the mean energy of the middle 80% of its filled states, over all its element's atoms, and its marks are the means around their 10% and 90% points. Its count includes its share of the bonds, so a formally empty shell has one too.", "Energies are from the valence-band top, and states are counted down to −12 eV, or −17 for Rb 4p, Hg 5d, Ac 6d and Se 4p. A shell may have gaps between its marks, so its centre is a mean and needn't be a level. Weight in a distant band can pull a mark far out, and the centre too.", "The shares of the highest filled and the lowest empty state are means over any states that are degenerate with them. Those within 0.3 eV can differ, since a flatter band nearby can outweigh that state.", "The d shell of Ac is wide enough to take in part of the neighbours' states, so its weight in the filled states can be too high.", "The f shell of Ac is empty in the free atom, so its count is mixed in from other states, and its weight in the filled states depends much on the projection.", "These states are calculated without spin–orbit coupling, which would split Hg 5d, Rb 4p and Se 4p.", "The remaining notes are on the crystal's structure and ground state.", "The gap in r²SCAN+rVV10 is typically 20 to 30% too narrow, by our tests."], "caution": "Some of these results are doubtful; see the notes after them.", "values": {"filled_shells": {"Rb 4p": {"electrons_per_atom": 6.0, "centre_eV": -10.44, "lower_mark_eV": -10.7, "upper_mark_eV": -10.3}, "Hg 5d": {"electrons_per_atom": 10.0, "centre_eV": -6.51, "lower_mark_eV": -6.8, "upper_mark_eV": -5.6}, "Ac 6d": {"electrons_per_atom": 1.8, "centre_eV": null, "lower_mark_eV": null, "upper_mark_eV": -0.7}, "Ac 5f": {"electrons_per_atom": 0.5, "centre_eV": -2.14, "lower_mark_eV": -10.6, "upper_mark_eV": -0.3}, "Se 4p": {"electrons_per_atom": 4.8, "centre_eV": -1.44, "lower_mark_eV": -4.0, "upper_mark_eV": -0.4}}, "shares_within_0.3_eV_of_the_valence_band_top_percent": {"Se 4p": 88, "Ac 5f": 4, "Ac 6d": 3, "Hg 5d": 2, "the rest": 3}, "shares_within_0.3_eV_of_the_conduction_band_bottom_percent": {"Se 4p": 30, "Ac 6d": 4, "Ac 5f": 1, "the rest": 65}, "shares_of_the_highest_filled_state_percent": {"Se 4p": 91, "Ac 5f": 5, "Ac 6d": 1, "Hg 5d": 1, "the rest": 2}, "shares_of_the_lowest_empty_state_percent": {"Se 4p": 30, "Ac 6d": 2, "Ac 5f": 1, "the rest": 67}}, "structure": {"cell": {"a": 7.983, "b": 4.555, "c": 10.479, "beta": 98.16}, "sites": [["Rb", "2e", 0.3166, 0.25, 0.3283], ["Hg", "2e", 0.0656, 0.25, 0.6245], ["Ac", "2e", 0.7447, 0.25, 0.0863], ["Se", "2e", -0.0233, 0.25, 0.855], ["Se", "2e", 0.4831, 0.25, 0.8431], ["Se", "2e", 0.7761, 0.25, 0.4278]], "relaxed_in": "r²SCAN+rVV10", "starting_structure": "a calculated one from the Alexandria database"}, "ground_state": {"method": "r²SCAN+rVV10", "program": "our DFT code", "energy_above_hull_meV_per_atom": 29, "magnetic_order": "none"}, "notes_on_the_results": {"notes": ["Part of Ac 6d lies far down, among the s bands, which pull its lower mark down to −11.6 eV, and can pull its centre too, which comes out at −3.06 eV, so neither is given as a value.", "The highest energy at which Rb 4p holds most of the states is −10.23 eV, and the next band begins 3.30 eV above that.", "The rest of the states lies in shells that aren't named, such as most elements' outer s, or in no orbital, as between the atoms. At the conduction-band bottom it is so large that the named shells are a poor description. Most metals' empty p shells aren't projected on, so their neighbours' counts and shares take in part of that weight.", "The remaining notes are on the crystal's structure and ground state.", "The crystal's relaxation moved far from the starting structure."]}, "run_times": {"this_property": ["Our DFT code, r²SCAN+rVV10 single point with density of states (12 atoms, 72 k-points, 504-point k-mesh for the density of states): 77 s on 16 vCPUs (Intel Xeon)."]}}